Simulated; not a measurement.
{"formula": "C10H14Cl4", "space_group": "P2_1", "property": "orbital make-up of the electronic states", "method": {"name": "r²SCAN+rVV10, with Löwdin's projections of the states", "program": "our DFT code", "known_error": "In our tests on 61 crystals, our DFT code and VASP agreed within 0.05 eV on a centre and 1 point on a share nine times in ten, but another choice of orbitals often changes a share by 10 to 60% of itself, and typically moves a centre by 0.1 eV, or by 0.3 for an early metal's d and 0.7 for a metal's p."}, "notes": ["Our DFT code projects the states on free atoms' orbitals, made orthogonal by Löwdin's method, and our own script averages over energy, so counts and shares are approximate.", "A shell's centre is the mean energy of the middle 80% of its filled states, over all its element's atoms, and its marks are the means around their 10% and 90% points. Its count includes its share of the bonds, so a formally empty shell has one too.", "Energies are from the valence-band top, and states are counted down to −12 eV, or −17 for C 2p and Cl 3p. A shell may have gaps between its marks, so its centre is a mean and needn't be a level. Weight in a distant band can pull a mark far out, and the centre too.", "The shares of the highest filled and the lowest empty state are means over any states that are degenerate with them. Those within 0.3 eV can differ, since a flatter band nearby can outweigh that state.", "The rest of the states lies in shells that aren't named, such as most elements' outer s, or in no orbital, as between the atoms.", "The remaining notes are on the crystal's structure and ground state.", "In a crystal of molecules, the gap in r²SCAN+rVV10 was typically 35 to 45% narrower than by G₀W₀ in our tests."], "structure": {"cell": {"a": 7.088, "b": 7.828, "c": 10.845, "beta": 103.98}, "sites": [["C", "2a", 0.0155, -0.0119, 0.173], ["C", "2a", 0.0779, 0.7311, 0.7061], ["C", "2a", 0.0809, 0.5384, 0.7216], ["C", "2a", 0.1269, 0.3063, 0.3275], ["C", "2a", 0.1263, 0.5, 0.3309], ["C", "2a", 0.2255, 0.0553, 0.1932], ["C", "2a", 0.2335, 0.2455, 0.2281], ["C", "2a", 0.2882, 0.0259, 0.0714], ["C", "2a", 0.3525, 0.1431, 0.0033], ["C", "2a", 0.3549, 0.9424, 0.2961], ["H", "2a", 0.0052, 0.4774, 0.6327], ["H", "2a", 0.0123, 0.8498, 0.1593], ["H", "2a", 0.0519, 0.5481, 0.2371], ["H", "2a", 0.0517, 0.5479, 0.4006], ["H", "2a", 0.1534, 0.7913, 0.7954], ["H", "2a", 0.1659, 0.3174, 0.1423], ["H", "2a", 0.2302, 0.4917, 0.7445], ["H", "2a", 0.2753, 0.5478, 0.355], ["H", "2a", 0.2701, 0.8953, 0.036], ["H", "2a", 0.2978, 0.9301, 0.3802], ["H", "2a", 0.3685, 0.815, 0.2582], ["H", "2a", 0.3846, 0.2878, 0.2574], ["H", "2a", 0.3768, 0.2768, 0.0272], ["H", "2a", 0.4996, 0.9982, 0.3264], ["Cl", "2a", 0.1379, 0.5688, 0.9766], ["Cl", "2a", 0.2202, 0.7915, 0.5963], ["Cl", "2a", 0.2549, 0.2346, 0.4869], ["Cl", "2a", 0.3948, 0.094, 0.8557]], "relaxed_in": "r²SCAN+rVV10", "starting_structure": "a measured one from the Crystallography Open Database"}, "values": {"filled_shells": {"C 2p": {"electrons_per_atom": 3.1, "centre_eV": null, "lower_mark_eV": null, "upper_mark_eV": -1.5}, "H 1s": {"electrons_per_atom": 0.7, "centre_eV": -4.89, "lower_mark_eV": -10.3, "upper_mark_eV": -2.1}, "Cl 3p": {"electrons_per_atom": 5.2, "centre_eV": -2.13, "lower_mark_eV": -5.7, "upper_mark_eV": -0.7}}, "shares_within_0.3_eV_of_the_valence_band_top_percent": {"C 2p": 63, "Cl 3p": 34, "H 1s": 1, "the rest": 2}, "shares_within_0.3_eV_of_the_conduction_band_bottom_percent": {"C 2p": 71, "Cl 3p": 8, "H 1s": 4, "the rest": 17}, "shares_of_the_highest_filled_state_percent": {"C 2p": 64, "Cl 3p": 34, "H 1s": 1, "the rest": 1}, "shares_of_the_lowest_empty_state_percent": {"C 2p": 71, "Cl 3p": 7, "H 1s": 4, "the rest": 18}}, "ground_state": {"method": "r²SCAN+rVV10", "program": "our DFT code", "energy_above_hull_meV_per_atom": 111, "magnetic_order": "none"}, "notes_on_the_results": {"notes": ["Part of C 2p lies far down, among the s bands, which pull its lower mark down to −11.2 eV, and can pull its centre too, which comes out at −4.82 eV, so neither is given as a value.", "The remaining notes are on the crystal's structure and ground state.", "Its volume ends 7% smaller than in the measured structure from which it began. The calculation leaves out thermal and zero-point expansion."]}, "run_times": {"this_property": ["Our DFT code, r²SCAN+rVV10 single point with density of states (56 atoms, 48 k-points, 336-point k-mesh for the density of states): 2.6 min on 16 vCPUs (AMD EPYC)."]}}